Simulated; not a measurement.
{"material": "amorphous Si₅₁Al₂₇B₂₂ oxynitride with 5% N", "family": "silicate glasses and oxynitrides", "design": {"base": "Si", "second": "B", "second_percent": 22, "third": "Al", "third_percent": 27, "fourth": null, "fourth_percent": 0, "nitrogen": 5}, "nominal_atomic_percent": {"Al": 9.96, "B": 8.11, "N": 3.16, "O": 59.97, "Si": 18.8}, "method": "One cell of this glass, which learned potentials quenched from the melt and DFT then relaxed. One cell's values scatter about the glass's. Springs kept the hot anions from pairing. So fast a quench leaves more disorder than a real glass has, and the composition may really crystallise or unmix. VASP then calculated the cells in r²SCAN+rVV10 at one k-point, without spin. A cell counts as relaxed if no force is over 0.15 eV/Å. A learned potential proposes how the ions follow a strain or a field, and directions in which it slides are pinned. That can leave one cell's modulus a fifth too high. The moduli are Voigt's averages, an upper bound. Neighbours are counted within 1.32 times the cation's usual distance to its three nearest anions, and their means are over the cations. The mean bond length averages each kind of bond's median. The formation energy is from the elements' crystals and molecules, whose runs had their own cutoff and k-meshes, with no correction. The electrons' responses are plain r²SCAN's. The spectrum is of independent electrons on a finer mesh, with the empty bands raised by HSE06's shift. Tauc's line is fitted where α is 30,000 to 200,000 per cm, and no gap is given where it ends well below the cells' lowest transitions. The index is at 633 nm, from ε∞ in a finite field, with that spectrum's dispersion.", "check_against_measurements": {"summary": "Against measurements on dense films and bulk glasses of oxides and oxynitrides, this method's mean error, and its root-mean-square error in a change, were: density 1% low and 5% (45 cases); Young's modulus 18% low and 21% (29 cases); index 1% high and 3% (34 cases); dielectric constant κ 3% low and 37% (76 cases); Tauc gap 13% low and 23% (31 cases, and 1 with no value). Over amorphous materials of all sorts, they were 1% high and 2% for 50 bond lengths, and 1% high and 13% for 53 coordination numbers. No formation energy or thermal conductivity was compared.", "properties": {"density": {"bar": "met", "least_change_taken_as_resolved": "12%"}, "Young's modulus": {"bar": "missed, with an error in a change of 21% (23% among films), against a bar of 11% and 64% for predicting no change", "least_change_taken_as_resolved": "26%"}, "refractive index": {"bar": "missed, with an error in a change of 4.1% among films, against a bar of 3.5% and 19% for predicting no change", "least_change_taken_as_resolved": "7%"}, "dielectric constant κ": {"bar": "missed, with an error in a change of 37% (45% among films), against a bar of 15% and 90% for predicting no change", "least_change_taken_as_resolved": "57%"}, "Tauc gap": {"bar": "missed, with an error in a change of 23%, against a bar of 9% and 39% for predicting no change", "least_change_taken_as_resolved": "26%"}, "mean bond length": {"bar": "missed, with an error in a change of 2.7% among films, against a bar of 2% and 22% for predicting no change", "least_change_taken_as_resolved": "4%"}, "mean coordination number": {"bar": "missed, with an error in a change of 13% (15% among films), against a bar of 10% and 69% for predicting no change", "least_change_taken_as_resolved": "17%"}}}, "atoms_in_the_cell": {"Al": 10, "B": 8, "N": 4, "O": 59, "Si": 19}, "density_g_per_cm3": 2.378, "youngs_modulus_gpa": 79.631, "mean_coordination": 3.892, "mean_bond_length_angstrom": 1.629, "formation_energy_ev_per_atom": -2.77, "static_dielectric_constant": 5.07, "refractive_index": 1.534, "tauc_gap_ev": 6.814, "bulk_modulus_gpa": 52.995, "shear_modulus_gpa": 31.864, "electronic_dielectric_constant": 2.323, "hse06_gap_between_levels_at_gamma_ev": 5.749, "failures": [], "structure_from_the_learned_potential": {"cubic_cell_side_angstrom": 11.033, "positions_angstrom": {"Al": [[5.706, 6.061, 3.293], [8.126, 1.747, 5.591], [0.835, 9.968, 0.027], [7.443, 7.717, 8.601], [10.021, 7.042, 0.814], [4.875, 8.482, 5.168], [6.93, 1.287, 8.212], [2.631, 0.057, 9.021], [10.274, 0.406, 1.655], [2.597, 6.577, 6.519]], "B": [[8.133, 10.419, 9.243], [8.038, 4.632, 1.374], [9.298, 5.521, 9.257], [3.256, 2.842, 9.828], [7.404, 6.924, 0.684], [8.148, 6.897, 4.268], [4.621, 1.804, 0.607], [3.386, 10.423, 6.676]], "N": [[9.449, 10.466, 8.519], [6.116, 6.848, 1.595], [4.686, 8.709, 0.681], [0.184, 8.282, 11.026]], "O": [[4.179, 2.819, 10.851], [1.695, 6.592, 9.339], [2.738, 1.751, 9.281], [0.236, 4.712, 4.315], [6.503, 2.354, 5.533], [2.79, 4.118, 9.487], [1.949, 8.132, 6.362], [5.43, 4.561, 6.624], [4.308, 6.84, 5.795], [9.245, 10.206, 2.222], [0.923, 10.662, 9.092], [6.679, 7.083, 10.396], [10.527, 0.233, 10.928], [7.337, 2.323, 2.95], [3.689, 6.075, 7.951], [9.24, 2.655, 4.626], [5.549, 2.328, 7.978], [6.844, 4.039, 1.104], [6.661, 10.841, 7.321], [8.33, 5.816, 0.698], [5.402, 4.378, 3.216], [0.938, 10.805, 1.851], [8.517, 6.354, 8.618], [7.574, 9.22, 9.476], [8.508, 8.099, 3.669], [8.897, 4.261, 2.343], [8.411, 2.216, 7.39], [6.095, 7.079, 7.705], [10.61, 1.975, 8.804], [4.625, 0.478, 0.225], [6.871, 6.5, 4.447], [1.46, 9.642, 4.147], [3.374, 10.244, 2.269], [2.595, 10.164, 10.709], [8.375, 8.718, 6.998], [8.367, 8.014, 1.05], [9.147, 6.051, 4.576], [2.441, 1.043, 3.88], [10.3, 6.104, 10.148], [2.49, 0.468, 6.49], [10.724, 7.978, 8.261], [10.619, 6.411, 2.284], [10.767, 9.487, 6.158], [3.603, 10.119, 7.983], [3.92, 2.53, 5.741], [4.058, 6.248, 10.534], [5.059, 2.117, 1.846], [1.721, 5.144, 6.366], [10.5, 3.865, 6.862], [8.32, 0.005, 5.396], [3.901, 9.82, 5.593], [0.353, 7.356, 4.563], [6.658, 9.508, 2.419], [4.734, 7.808, 3.457], [7.646, 0.606, 9.659], [9.943, 1.956, 2.173], [9.28, 4.163, 9.133], [6.462, 9.049, 5.337], [1.313, 2.641, 5.552]], "Si": [[2.583, 1.678, 5.4], [5.126, 6.059, 7.03], [9.906, 9.176, 7.493], [3.02, 5.687, 9.413], [3.844, 10.187, 0.71], [9.696, 3.065, 8.004], [2.04, 10.716, 3.109], [0.282, 7.358, 9.632], [10.613, 6.125, 3.859], [6.121, 3.209, 2.358], [5.342, 2.899, 6.467], [8.227, 9.044, 2.407], [8.917, 2.773, 3.073], [10.556, 0.443, 9.27], [0.864, 8.677, 5.31], [0.659, 4.093, 5.763], [7.415, 9.976, 6.202], [5.203, 7.19, 0.078], [5.511, 8.425, 2.158]]}}, "structure_relaxed_by_dft": {"cubic_cell_side_angstrom": 10.968, "positions_angstrom": {"Al": [[5.642, 6.024, 3.283], [8.064, 1.724, 5.565], [0.836, 9.91, 0.02], [7.39, 7.671, 8.549], [9.964, 6.986, 0.807], [4.839, 8.423, 5.122], [6.858, 1.283, 8.178], [2.617, 0.035, 8.942], [10.238, 0.431, 1.639], [2.569, 6.545, 6.487]], "B": [[8.063, 10.364, 9.198], [7.995, 4.61, 1.378], [9.229, 5.479, 9.216], [3.226, 2.817, 9.758], [7.367, 6.886, 0.667], [8.113, 6.864, 4.262], [4.618, 1.795, 0.574], [3.402, 10.339, 6.656]], "N": [[9.375, 10.407, 8.466], [6.089, 6.808, 1.582], [4.657, 8.652, 0.651], [0.181, 8.228, 10.963]], "O": [[4.174, 2.82, 10.762], [1.693, 6.572, 9.23], [2.708, 1.718, 9.228], [0.245, 4.65, 4.286], [6.437, 2.304, 5.49], [2.728, 4.08, 9.414], [1.962, 8.124, 6.38], [5.443, 4.534, 6.566], [4.264, 6.78, 5.723], [9.2, 10.175, 2.202], [0.915, 10.569, 9.005], [6.637, 7.018, 10.304], [10.479, 0.253, 10.854], [7.309, 2.297, 2.94], [3.685, 6.012, 7.887], [9.193, 2.65, 4.638], [5.478, 2.32, 7.943], [6.808, 4.005, 1.099], [6.608, 10.786, 7.264], [8.302, 5.783, 0.685], [5.34, 4.341, 3.209], [0.954, 10.756, 1.838], [8.468, 6.318, 8.56], [7.49, 9.17, 9.425], [8.471, 8.054, 3.633], [8.832, 4.269, 2.381], [8.325, 2.2, 7.358], [6.049, 7.077, 7.624], [10.554, 1.97, 8.727], [4.636, 0.474, 0.173], [6.84, 6.44, 4.412], [1.483, 9.574, 4.114], [3.399, 10.212, 2.248], [2.58, 10.111, 10.635], [8.308, 8.657, 6.95], [8.323, 7.985, 1.024], [9.132, 6.053, 4.622], [2.423, 1.048, 3.89], [10.253, 6.052, 10.084], [2.492, 0.456, 6.512], [10.647, 7.924, 8.192], [10.563, 6.377, 2.285], [10.696, 9.442, 6.097], [3.638, 10.013, 7.959], [3.859, 2.556, 5.718], [4.031, 6.18, 10.468], [5.03, 2.082, 1.829], [1.692, 5.114, 6.357], [10.382, 3.896, 6.847], [8.29, 10.962, 5.35], [3.893, 9.775, 5.542], [0.444, 7.277, 4.56], [6.61, 9.471, 2.405], [4.681, 7.749, 3.424], [7.58, 0.62, 9.622], [9.922, 1.982, 2.174], [9.169, 4.115, 9.129], [6.425, 8.984, 5.27], [1.248, 2.589, 5.6]], "Si": [[2.542, 1.666, 5.414], [5.108, 6.025, 6.96], [9.836, 9.125, 7.434], [2.994, 5.64, 9.339], [3.845, 10.136, 0.677], [9.601, 3.057, 7.975], [2.058, 10.661, 3.09], [0.282, 7.322, 9.564], [10.577, 6.084, 3.856], [6.079, 3.177, 2.356], [5.295, 2.885, 6.428], [8.182, 9.01, 2.38], [8.881, 2.772, 3.083], [10.5, 0.441, 9.196], [0.888, 8.634, 5.292], [0.624, 4.064, 5.76], [7.364, 9.911, 6.15], [5.173, 7.13, 0.067], [5.467, 8.387, 2.135]]}}, "run_times": ["melt and quench on the learned potential PET-MAD-S 1.6 (with VASP's single points, to correct its pressure), 6 runs (98 to 103 atoms): 8,954 to 9,392 s each on 4 vCPUs (AMD EPYC).", "r²SCAN+rVV10 relaxation in VASP, 6 runs (98 to 103 atoms): 364 to 804 s each on 16 vCPUs (AMD EPYC).", "r²SCAN response to a field in VASP, 4 runs (98 to 103 atoms): 1,170 to 1,568 s each on 16 vCPUs (AMD EPYC).", "r²SCAN response to a field in VASP (again, by damped steps, as the Born charges had missed their sum rule), 2 runs (98 to 103 atoms): 1,223 to 2,519 s each on 16 vCPUs (AMD EPYC).", "r²SCAN+rVV10 force constants in VASP, 4 runs (98 to 103 atoms): 471 to 1,087 s each on 16 vCPUs (AMD EPYC).", "r²SCAN+rVV10 elastic constants in VASP, 6 runs (98 to 103 atoms): 653 to 1,033 s each on 16 vCPUs (AMD EPYC, Intel Xeon).", "HSE06 levels in VASP, 4 runs (98 to 103 atoms): 105 to 154 s each on 16 vCPUs (AMD EPYC).", "r²SCAN optical spectrum in VASP, 4 runs (98 to 103 atoms): 371 to 599 s each on 16 vCPUs (AMD EPYC)."]}